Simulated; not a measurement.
{"formula": "Ca4SbAsI2", "space_group": "P2/m", "property": "Bader charges", "method": {"name": "r²SCAN+rVV10, with Bader's analysis of the density", "program": "our DFT code", "known_error": "In our tests on over 100 crystals, our DFT code's and VASP's mean charges of an element differed by 0.01 e in the median, and by about 0.3 e at most, in perchlorates, where our DFT code's match a calculation with all the electrons."}, "notes": ["A Bader charge is not an oxidation state: in a salt it's usually smaller, and in an alloy it also counts how the atoms share the space.", "Our own script averages the atoms' charges, and gives any maximum of the density on a bond between two like atoms of a non-metal or metalloid to those atoms.", "The values leave out spin–orbit coupling.", "The remaining notes are on the crystal's structure and ground state.", "The gap in r²SCAN+rVV10 is typically 20 to 30% too narrow, by our tests."], "structure": {"cell": {"a": 7.773, "b": 4.474, "c": 7.869, "beta": 109.23}, "sites": [["Ca", "2m", 0.2768, 0, 0.801], ["Ca", "2n", 0.2462, 0.5, 0.2032], ["Sb", "1a", 0, 0, 0], ["As", "1e", 0.5, 0.5, 0], ["I", "1f", 0, 0.5, 0.5], ["I", "1g", 0.5, 0, 0.5]], "relaxed_in": "r²SCAN+rVV10", "starting_structure": "a calculated one from the Alexandria database"}, "values": {"mean_charges_e": {"Ca": 1.44, "Sb": -1.98, "As": -2.05, "I": -0.87}, "mean_basin_volumes_Å3": {"Ca": 15.3, "Sb": 51.0, "As": 44.7, "I": 50.7}}, "ground_state": {"method": "r²SCAN+rVV10", "program": "our DFT code", "energy_above_hull_meV_per_atom": 19, "magnetic_order": "none"}, "run_times": {"this_property": ["Our DFT code, r²SCAN+rVV10 single point with Bader charges (8 atoms, 144 k-points): 26 s on 4 vCPUs (Intel Xeon)."]}}